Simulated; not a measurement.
{"material": "ScSi", "structure_type": "CrB type", "space_group": "Cmcm (63)", "method": "Plane-wave PAW DFT, on a perfect, fully ordered crystal. r²SCAN, PBEsol and RPBE each relaxed it at 0 K within its space group, and searched its primitive cell for a lower electronic or magnetic state. Each keeps its own lattice. The main method is r²SCAN, whose lattice and moments any further method takes, with no such search. Spin–orbit coupling is left out unless it's named. The linearised Boltzmann equation was solved with harmonic phonons and their couplings from density-functional perturbation theory. It leaves out thermal expansion, anharmonicity, defects, and scattering by other electrons or by spins. A mean resistivity is that of the mean conductivity. A mean free path is the Fermi surface's ρλ over the resistivity, unless it's weighted by the current.", "lab_check": "This method missed its lab check. At room temperature the main method differed from the measured phonon-limited resistivities of 10 compounds by a factor of 1.6 on average (7 too low). Studies of one compound can differ by 70%. It differed from 16 less certain values, most of which include defects' resistance, by a factor of 1.9 on average (15 too low).", "conventional_cell_by_method": {"r²SCAN": {"a_A": 3.9916, "b_A": 9.8911, "c_A": 3.6634}, "PBEsol": {"a_A": 3.9473, "b_A": 9.8217, "c_A": 3.6393}, "RPBE": {"a_A": 4.0292, "b_A": 9.9873, "c_A": 3.6944}}, "primitive_cell_in_r²SCAN": {"vectors_A": [[1.9958, -4.9456, 0.0], [1.9958, 4.9456, 0.0], [0.0, 0.0, 3.6634]], "fractional_sites": [["Sc", 0.139, 0.861, 0.75], ["Sc", 0.861, 0.139, 0.25], ["Si", 0.4193, 0.5807, 0.75], ["Si", 0.5807, 0.4193, 0.25]]}, "by_method": {"r²SCAN": {"resistivity_uohm_cm": {"295 K": {"along a": 46.7, "along b": 29.6, "along c": 8.73, "mean": 17.7}, "373 K": {"along a": 62.0, "along b": 39.3, "along c": 11.5, "mean": 23.4}, "673 K": {"along a": 117.0, "along b": 74.9, "along c": 21.8, "mean": 44.3}}, "at_295_K": {"mean_free_path_nm": {"along a": 8.88, "along b": 10.1, "along c": 8.01}, "current_weighted_mean_free_path_nm": {"along a": 9.15, "along b": 10.4, "along c": 8.62}}, "on_the_0_K_Fermi_surface": {"electron_phonon_coupling": 0.24, "transport_coupling": {"along a": 0.258, "along b": 0.245, "along c": 0.287}, "log_mean_phonon_meV": 28.2, "squared_plasma_energy_eV2": {"along a": 5.5, "along b": 8.55, "along c": 34.3}}}, "PBEsol": {"resistivity_uohm_cm": {"295 K": {"along a": 43.9, "along b": 28.1, "along c": 8.44, "mean": 17.0}, "373 K": {"along a": 58.4, "along b": 37.4, "along c": 11.1, "mean": 22.5}, "673 K": {"along a": 111.0, "along b": 71.4, "along c": 21.2, "mean": 42.7}}, "at_295_K": {"mean_free_path_nm": {"along a": 8.92, "along b": 10.1, "along c": 8.11}, "current_weighted_mean_free_path_nm": {"along a": 9.22, "along b": 10.4, "along c": 8.7}}, "on_the_0_K_Fermi_surface": {"electron_phonon_coupling": 0.223, "transport_coupling": {"along a": 0.243, "along b": 0.229, "along c": 0.264}, "log_mean_phonon_meV": 27.9, "squared_plasma_energy_eV2": {"along a": 5.51, "along b": 8.39, "along c": 32.7}}}, "RPBE": {"resistivity_uohm_cm": {"295 K": {"along a": 50.6, "along b": 31.9, "along c": 9.31, "mean": 18.9}, "373 K": {"along a": 66.8, "along b": 42.3, "along c": 12.3, "mean": 25.0}, "673 K": {"along a": 126.0, "along b": 80.2, "along c": 23.2, "mean": 47.2}}, "at_295_K": {"mean_free_path_nm": {"along a": 8.24, "along b": 9.47, "along c": 7.62}, "current_weighted_mean_free_path_nm": {"along a": 8.53, "along b": 9.76, "along c": 8.14}}, "on_the_0_K_Fermi_surface": {"electron_phonon_coupling": 0.231, "transport_coupling": {"along a": 0.251, "along b": 0.236, "along c": 0.272}, "log_mean_phonon_meV": 26.9, "squared_plasma_energy_eV2": {"along a": 4.99, "along b": 7.68, "along c": 30.7}}}}, "mean_resistivity_at_295_K": {"range_across_methods_as_percent_of_their_mean": 11.0, "over_copper's_in_the_same_functional": {"r²SCAN": 10.7, "PBEsol": 10.5, "RPBE": 10.1}}, "convergence_in_r²SCAN_at_295_K": {"meshes": {"electrons": [16, 16, 16], "phonons": [4, 4, 4], "scattering": [16, 16, 16]}, "compared_with": "only a scattering mesh of half the divisions", "largest_change_of_the_resistivity_along_an_axis_percent": -0.7}, "run_times": ["r²SCAN relaxation of the crystal, with a search for lower electronic states, in the DFT code (4 atoms): 88 s on 16 vCPUs (AMD EPYC).", "PBEsol relaxation of the crystal, with a search for lower electronic states, in the DFT code (4 atoms): 42 s on 32 vCPUs (AMD EPYC).", "RPBE relaxation of the crystal, with a search for lower electronic states, in the DFT code (4 atoms): 65 s on 32 vCPUs (AMD EPYC).", "r²SCAN phonons and phonon-limited resistivity, in the DFT code, 2 runs (4 atoms): 396 to 569 s each on 32 vCPUs (AMD EPYC).", "PBEsol phonons and phonon-limited resistivity, in the DFT code, 2 runs (4 atoms): 388 to 430 s each on 32 vCPUs (AMD EPYC).", "RPBE phonons and phonon-limited resistivity, in the DFT code, 2 runs (4 atoms): 337 to 348 s each on 32 vCPUs (AMD EPYC)."]}